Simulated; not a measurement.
{"formula": "Sr3Ti2O7", "space_group": "I4/mmm", "property": "each d shell's own U and V, and the gap and moments with them", "method": {"name": "linear response for U and V in r²SCAN, starting from the crystal as relaxed in r²SCAN", "program": "dft", "settings": {"element": "Ti"}, "run_in": "r²SCAN+U+V", "as_run": ["The DFT code calculated U and V by linear response in r²SCAN, without spin and with no atom moved, and repeated that until they were self-consistent."], "by_quantity": ["band gap: r²SCAN with its own U and V"], "in_general": "U, the repulsion within a d shell, and V, that with the ligands' p shells, come from their occupations' response to shifted levels, self-consistently in r²SCAN, on the ground state's structure and magnetic order. A U belongs to its functional and orbitals, here the 2+ ions'. Gaps missed measured ones by 0.4 eV on average in chlorides, bromides and chalcogenides, and 1 in oxides. MnF₂'s is over 3 eV too narrow. The DFT code calculates the states, their responses and each U and V. Our own scripts take means, gaps and orbitals' shares from its outputs, and the middle of any V that it gives only as a range.", "caveats": ["U and V are calculated, but the orbitals on which they act were chosen here partly for giving gaps nearer to some measured ones, perhaps including this crystal's."]}, "notes": ["The DFT code calculated U and V by linear response in r²SCAN, without spin and with no atom moved, and repeated that until they were self-consistent."], "structure": {"cell": {"a": 3.902, "c": 20.343}, "sites": [["Sr", "2a", 0, 0, 0], ["Sr", "4e", 0, 0, 0.1843], ["Ti", "4e", 0, 0, 0.4024], ["O", "2b", 0, 0, 0.5], ["O", "4e", 0, 0, 0.3064], ["O", "8g", 0, 0.5, 0.0961]], "relaxed_in": "r²SCAN", "starting_structure": "a measured one from the Crystallography Open Database"}, "values": {"mean_U_by_linear_response_in_r²SCAN_in_eV": 6.13, "mean_V_to_the_ligands_by_linear_response_in_r²SCAN_in_eV": 1.54, "band_gap_by_r²SCAN+U+V_in_eV": 3.82, "band_gap_by_r²SCAN+U_with_its_own_U_and_no_V_in_eV": 3.36, "largest_moment_of_an_atom_by_r²SCAN+U+V_in_μB": 0}, "notes_on_the_results": {"notes": ["U: Ti 6.13 eV. V: Ti–O 1.52 to 1.64 eV at 1.95 Å and 1.55 eV at 1.98 Å.", "Raising the d levels of one Ti atom drives electrons out of its shell at 0.301 per eV with the potential held, and at 0.119 once the other electrons have responded. U is roughly the difference of those two rates' reciprocals.", "Occupations of the natural d orbitals, out of 1: Ti, 1.94 electrons, 0.28, 0.27, 0.14 × 3 of each spin.", "Band gap: U and V give 3.82 eV, the same U alone gives 3.36 eV, and plain r²SCAN gives 2.34 eV.", "Within 0.3 eV of the k-mesh's band edges, the valence band is 98% O p, and the conduction band 97% Ti d. Here d is counted on the 2+ ions' orbitals."]}, "run_times": {"this_calculation": ["r²SCAN+U+V self-consistent Hubbard parameters by DFPT with ground states and bands (12 atoms, 25 k-points, 25-point q-mesh): 12 min on 4 vCPUs (Intel Xeon)."]}}